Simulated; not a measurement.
{"material": "amorphous Si₆₉N₁₈C₁₃ at 2.655 g/cm³", "family": "covalent amorphous films", "design": {"base": "Si", "second": "C", "second_percent": 13, "third": "N", "third_percent": 18, "fourth": null, "fourth_percent": 0, "packing": 104}, "nominal_atomic_percent": {"C": 13.0, "N": 18.0, "Si": 69.0}, "method": "One cell of this glass, which learned potentials quenched from the melt and DFT then relaxed. One cell's values scatter about the glass's. Springs hindered gas molecules from forming while it was hot, and where there is Si they also hinder any O from bonding to C or H. The density is an input. So fast a quench leaves far more dangling bonds than a real film has, and the composition may really crystallise or unmix. VASP then calculated the cells in r²SCAN+rVV10 at one k-point, without spin. A cell counts as relaxed if no force is over 0.15 eV/Å. A learned potential proposes how the ions follow a strain or a field, and directions in which it slides are pinned. That can leave one cell's modulus a fifth too high. The moduli are Voigt's averages, an upper bound. Neighbours are counted within 0.4 Å of the sum of their covalent radii but not across four-membered rings, and their means are over the atoms other than hydrogen. The mean bond length averages each kind of bond's median, and leaves out bonds to hydrogen. The formation energy is from the elements' crystals and molecules, whose runs had their own cutoff and k-meshes, with no correction. The electrons' responses are plain r²SCAN's. The spectrum is of independent electrons on a finer mesh, with the empty bands raised by HSE06's shift. The index is at 633 nm, from ε∞ in a finite field, with that spectrum's dispersion. A defect's absorption can pull a cell's index below √ε∞.", "check_against_measurements": {"summary": "Against measurements on deposited films, at their measured densities, this method's mean error, and its root-mean-square error in a change, were: Young's modulus 15% high and 31% (9 cases, and 4 with no value); index 31% high and 76% (10 cases, and 7 with no value); dielectric constant κ 4% low and 23% (13 cases, and 1 with no value). Over amorphous materials of all sorts, they were 1% high and 2% for 50 bond lengths, and 1% high and 13% for 53 coordination numbers. The index did no better than predicting no change. No formation energy or thermal conductivity was compared.", "properties": {"Young's modulus": {"bar": "missed, with an error in a change of 31%, against a bar of 22% and 143% for predicting no change", "least_change_taken_as_resolved": "37%"}, "dielectric constant κ": {"bar": "missed, with an error in a change of 23%, against a bar of 15% and 40% for predicting no change", "least_change_taken_as_resolved": "27%"}, "mean bond length": {"bar": "missed, with an error in a change of 2.7% among films, against a bar of 2% and 22% for predicting no change", "least_change_taken_as_resolved": "4%"}, "mean coordination number": {"bar": "missed, with an error in a change of 13% (15% among films), against a bar of 10% and 69% for predicting no change", "least_change_taken_as_resolved": "17%"}}, "failed": {"refractive index": "an error in a change of 76%, against a bar of 3.5% and 18% for predicting no change"}}, "atoms_in_the_cell": {"C": 13, "N": 18, "Si": 69}, "density_g_per_cm3": 2.655, "youngs_modulus_gpa": 181.91, "mean_coordination": 3.8, "mean_bond_length_angstrom": 2.057, "formation_energy_ev_per_atom": -0.157, "pressure_gpa": -0.01, "bulk_modulus_gpa": 108.922, "shear_modulus_gpa": 74.453, "electronic_dielectric_constant": 10.397, "hse06_gap_between_levels_at_gamma_ev": 1.123, "failures": [], "structure_from_the_learned_potential": {"cubic_cell_side_angstrom": 11.364, "positions_angstrom": {"C": [[7.735, 3.578, 4.727], [5.443, 7.91, 3.267], [2.021, 5.037, 4.284], [10.587, 3.575, 0.521], [5.517, 1.95, 3.511], [8.159, 4.883, 10.469], [10.572, 3.399, 3.709], [8.288, 8.061, 2.174], [8.785, 10.519, 9.645], [7.613, 6.561, 4.742], [10.496, 6.414, 3.555], [5.993, 3.33, 0.676], [8.362, 4.97, 2.1]], "N": [[3.64, 6.207, 1.844], [7.116, 0.364, 0.656], [7.97, 0.58, 4.483], [6.271, 6.301, 0.945], [9.945, 8.174, 5.334], [8.246, 2.28, 2.214], [8.496, 2.031, 10.785], [9.476, 2.261, 6.382], [1.025, 5.188, 1.86], [5.628, 4.841, 3.202], [3.382, 3.524, 2.092], [1.068, 5.251, 10.254], [9.87, 5.159, 6.207], [10.324, 3.831, 8.969], [7.922, 7.851, 10.657], [9.846, 6.633, 8.827], [9.466, 10.865, 6.645], [10.247, 6.578, 0.416]], "Si": [[3.007, 10.736, 4.286], [7.314, 8.507, 7.363], [4.438, 0.873, 7.023], [0.66, 3.742, 9.318], [9.341, 6.513, 2.084], [10.55, 9.765, 9.89], [1.51, 7.363, 7.336], [0.369, 0.071, 11.145], [2.295, 9.631, 7.636], [2.377, 6.779, 5.056], [10.971, 1.443, 3.739], [6.354, 6.777, 6.162], [4.03, 9.693, 6.119], [1.684, 1.244, 4.836], [5.137, 8.928, 1.627], [7.538, 4.416, 8.71], [9.716, 9.298, 2.194], [1.619, 8.566, 1.347], [7.402, 2.025, 3.72], [3.422, 9.463, 9.634], [10.902, 8.286, 3.882], [3.847, 4.316, 8.777], [6.9, 10.54, 4.463], [2.303, 6.077, 9.261], [7.462, 9.137, 9.564], [0.295, 4.966, 3.466], [9.494, 3.626, 5.321], [9.501, 3.498, 2.145], [7.239, 8.183, 3.724], [7.301, 5.007, 3.704], [3.635, 0.474, 1.33], [5.698, 5.013, 7.526], [7.338, 2.063, 0.747], [2.054, 0.692, 7.129], [10.285, 0.124, 1.638], [3.487, 7.494, 0.673], [6.231, 10.494, 6.725], [9.013, 6.537, 10.344], [8.671, 0.313, 11.155], [7.033, 7.851, 0.786], [5.62, 1.378, 9.003], [2.358, 10.385, 0.149], [2.901, 2.546, 0.712], [7.129, 4.859, 0.643], [8.057, 2.27, 7.636], [2.565, 3.457, 5.279], [6.565, 3.309, 6.181], [4.162, 7.279, 9.864], [4.709, 2.961, 10.575], [4.714, 2.408, 5.216], [9.442, 0.774, 5.446], [10.792, 8.037, 8.244], [8.335, 11.363, 7.963], [5.248, 6.294, 2.347], [9.444, 6.516, 5.124], [2.619, 5.017, 2.454], [5.495, 10.459, 9.694], [5.594, 10.961, 0.567], [9.401, 3.471, 10.448], [0.165, 5.21, 0.375], [4.566, 7.69, 4.975], [0.657, 2.405, 11.232], [1.784, 8.732, 3.691], [9.471, 9.118, 6.675], [2.173, 3.078, 7.648], [4.991, 0.147, 3.256], [5.087, 3.376, 2.383], [9.572, 5.105, 7.954], [10.88, 8.365, 0.442]]}}, "structure_relaxed_by_dft": {"cubic_cell_side_angstrom": 11.364, "positions_angstrom": {"C": [[7.742, 3.593, 4.731], [5.43, 7.906, 3.273], [2.013, 5.02, 4.292], [10.594, 3.578, 0.515], [5.513, 1.957, 3.537], [8.154, 4.879, 10.472], [10.578, 3.387, 3.703], [8.294, 8.071, 2.164], [8.785, 10.532, 9.662], [7.619, 6.577, 4.74], [10.499, 6.416, 3.548], [5.969, 3.336, 0.68], [8.363, 4.969, 2.1]], "N": [[3.654, 6.165, 1.814], [7.085, 0.364, 0.666], [7.979, 0.586, 4.492], [6.285, 6.305, 0.965], [9.958, 8.183, 5.338], [8.233, 2.286, 2.213], [8.484, 2.034, 10.805], [9.498, 2.275, 6.374], [1.026, 5.195, 1.847], [5.63, 4.845, 3.214], [3.364, 3.503, 2.127], [1.082, 5.241, 10.217], [9.869, 5.165, 6.202], [10.324, 3.85, 8.97], [7.91, 7.859, 10.65], [9.797, 6.656, 8.802], [9.471, 10.876, 6.661], [10.243, 6.585, 0.401]], "Si": [[3.042, 10.663, 4.348], [7.265, 8.581, 7.349], [4.424, 0.902, 7.035], [0.657, 3.721, 9.306], [9.333, 6.51, 2.084], [10.579, 9.779, 9.89], [1.5, 7.37, 7.345], [0.393, 0.058, 11.191], [2.303, 9.632, 7.683], [2.372, 6.758, 5.064], [10.995, 1.438, 3.72], [6.37, 6.782, 6.182], [4.03, 9.615, 6.179], [1.71, 1.191, 4.796], [5.121, 8.925, 1.619], [7.521, 4.375, 8.73], [9.74, 9.291, 2.189], [1.649, 8.508, 1.327], [7.403, 2.035, 3.732], [3.426, 9.459, 9.676], [10.918, 8.279, 3.884], [3.825, 4.304, 8.736], [6.886, 10.552, 4.444], [2.325, 6.084, 9.229], [7.433, 9.152, 9.57], [0.293, 4.957, 3.456], [9.509, 3.629, 5.301], [9.502, 3.495, 2.139], [7.242, 8.185, 3.72], [7.305, 5.013, 3.702], [3.661, 0.492, 1.331], [5.708, 5.031, 7.549], [7.305, 2.07, 0.76], [2.032, 0.643, 7.11], [10.261, 0.117, 1.633], [3.519, 7.457, 0.635], [6.186, 10.574, 6.692], [8.995, 6.535, 10.337], [8.634, 0.321, 11.168], [7.028, 7.86, 0.794], [5.661, 1.427, 8.996], [2.376, 10.364, 0.201], [2.898, 2.555, 0.715], [7.127, 4.855, 0.651], [8.082, 2.3, 7.633], [2.564, 3.426, 5.266], [6.58, 3.341, 6.195], [4.21, 7.273, 9.836], [4.684, 2.981, 10.567], [4.74, 2.442, 5.235], [9.461, 0.79, 5.44], [10.773, 8.044, 8.236], [8.413, 0.065, 8.009], [5.246, 6.287, 2.354], [9.452, 6.522, 5.116], [2.613, 5.01, 2.459], [5.47, 10.495, 9.645], [5.564, 10.956, 0.51], [9.397, 3.471, 10.455], [0.181, 5.213, 0.354], [4.565, 7.656, 4.982], [0.659, 2.395, 11.228], [1.81, 8.692, 3.676], [9.442, 9.125, 6.672], [2.146, 3.027, 7.645], [4.945, 0.154, 3.265], [5.08, 3.377, 2.396], [9.554, 5.106, 7.947], [10.9, 8.361, 0.425]]}}, "run_times": ["melt and quenches on learned NEPs in LAMMPS, and an anneal on PET-MAD-S 1.6, 6 runs (100 atoms): 2,924 to 5,000 s each on 4 vCPUs (AMD EPYC).", "r²SCAN+rVV10 relaxation in VASP, 6 runs (100 atoms): 364 to 994 s each on 16 vCPUs (AMD EPYC, Intel Xeon).", "r²SCAN response to a field in VASP, with no result, 2 runs: 68 to 94 s each on 16 vCPUs (AMD EPYC).", "r²SCAN+rVV10 elastic constants in VASP, 5 runs (100 atoms): 770 to 1,219 s each on 16 vCPUs (AMD EPYC, Intel Xeon).", "HSE06 levels in VASP, 4 runs (100 atoms): 116 to 158 s each on 16 vCPUs (AMD EPYC).", "r²SCAN optical spectrum in VASP, 4 runs (100 atoms): 286 to 702 s each on 16 vCPUs (AMD EPYC, Intel Xeon).", "r²SCAN response to a field in VASP, 2 runs (100 atoms): 1,793 to 1,983 s each on 16 vCPUs (AMD EPYC).", "r²SCAN+rVV10 force constants in VASP, 2 runs (100 atoms): 514 to 782 s each on 16 vCPUs (AMD EPYC, Intel Xeon).", "r²SCAN+rVV10 elastic constants in VASP, with no result: 357 s on 16 vCPUs (AMD EPYC)."]}